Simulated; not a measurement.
{"material": "amorphous Si₈₄Ba₆B₅Y₅ oxynitride with 22% N", "nominal_atomic_percent": {"B": 1.85, "Ba": 2.22, "N": 13.86, "O": 49.14, "Si": 31.08, "Y": 1.85}, "how_its_cells_were_made": "The learned potential PET-MAD-S 1.6 cooled 6 melts of about 99 atoms (starting temperature 4300 to 4500 K) at 120 K/ps, with its pressure corrected to DFT's, to 45% of their starting temperature, and then to 300 K in a few ps. VASP, in r²SCAN+rVV10 without spin, then relaxed each glass's atoms and volume at 0 K. Springs kept the hot anions from pairing. So fast a quench leaves more disorder than a real glass has, and the composition may really crystallise or unmix.", "cell": "Number 5 of 6. One cell's values scatter about the glass's.", "atoms_in_the_cell": {"B": 2, "Ba": 2, "N": 14, "O": 49, "Si": 31, "Y": 2}, "structure": {"method": "A learned potential's quench, last relaxed in r²SCAN+rVV10 by our DFT code.", "cubic_cell_side_angstrom": 11.308, "positions_angstrom": {"B": [[1.17, 1.79, 9.03], [4.97, 8.69, 0.04]], "Ba": [[11.24, 0.56, 0.45], [7.86, 7.3, 8.92]], "N": [[5.91, 4.72, 3.19], [2.05, 9.09, 2.65], [0.57, 2.86, 5.02], [1.81, 2.19, 10.19], [6.43, 3.96, 0.27], [10.57, 2.01, 2.7], [2.51, 5.04, 10.54], [6.52, 1.94, 3.95], [8.86, 2.34, 10.81], [2.06, 9.95, 11.27], [2.64, 9.42, 8.41], [4.66, 9.43, 1.27], [1.69, 7.49, 9.5], [6.32, 10.89, 3.25]], "O": [[0.31, 5.24, 8.9], [0.18, 6.26, 11.27], [4.03, 8.36, 10.44], [4.49, 1.3, 2.17], [7.54, 9.11, 4.91], [8.54, 1.38, 8.2], [10.83, 4.56, 1.75], [5.84, 5.37, 9.09], [0.36, 0.19, 4.36], [3.23, 0.27, 6.93], [6.02, 4.28, 5.56], [6.23, 8.24, 11.05], [4.03, 2.86, 4.24], [10.44, 0.47, 6.67], [4.35, 3.33, 9.68], [4.26, 9.31, 5.8], [5.63, 0.2, 5.95], [3.57, 0.19, 4.35], [9.1, 2.62, 5.94], [5.37, 6.65, 5.47], [7.3, 8.77, 2.06], [3.0, 7.3, 4.73], [0.25, 2.58, 8.3], [4.53, 5.79, 1.11], [6.96, 1.44, 1.19], [5.18, 8.32, 3.58], [8.4, 3.52, 1.95], [7.84, 6.36, 4.47], [8.24, 9.4, 7.58], [1.09, 10.16, 6.47], [8.08, 0.21, 5.72], [1.25, 7.38, 6.79], [1.96, 5.67, 1.85], [7.07, 6.34, 1.45], [9.93, 9.64, 5.45], [9.29, 3.91, 8.57], [1.19, 0.46, 8.6], [3.68, 6.97, 7.56], [0.43, 8.07, 4.48], [8.75, 7.75, 11.22], [10.96, 4.43, 6.59], [6.84, 3.02, 9.08], [10.47, 9.49, 2.66], [2.56, 4.15, 6.74], [1.19, 5.53, 4.87], [1.97, 1.68, 2.94], [3.33, 3.46, 0.86], [9.71, 4.27, 4.06], [11.14, 7.13, 2.35]], "Si": [[6.66, 0.42, 4.74], [1.48, 7.1, 5.21], [0.36, 5.88, 1.5], [0.52, 1.69, 3.72], [7.74, 2.81, 0.64], [2.02, 10.77, 7.67], [9.04, 1.22, 6.72], [9.89, 3.52, 2.57], [5.99, 5.13, 1.5], [5.6, 3.36, 4.21], [11.15, 10.73, 5.66], [4.44, 7.94, 4.96], [3.48, 1.53, 3.43], [10.29, 3.49, 5.31], [2.34, 7.77, 7.94], [4.13, 10.93, 5.76], [8.41, 2.64, 9.26], [0.49, 8.61, 2.89], [10.86, 4.01, 8.25], [5.83, 9.39, 2.58], [3.09, 5.08, 0.86], [5.85, 3.98, 9.93], [6.08, 1.1, 2.45], [2.52, 8.93, 10.05], [7.44, 7.75, 0.74], [6.43, 5.68, 4.58], [8.4, 9.75, 6.08], [2.92, 3.33, 10.55], [2.88, 9.53, 1.34], [1.2, 5.99, 10.05], [1.33, 4.19, 5.77]], "Y": [[4.48, 5.09, 7.35], [9.0, 8.12, 3.62]]}}, "density": {"method": "The volume that VASP's r²SCAN+rVV10 gave after the learned potential's quench.", "known_error": "It was 4% from the measured density (root mean square) in 45 oxide glasses and dense films.", "g_per_cm3": 2.67}, "thermal_conductivity": {"method": "Calculated by the harmonic theory of Allen and Feldman, in r²SCAN+rVV10 without spin, by our plane-wave PAW DFT code. That relaxed the cell's atoms again at its volume, to 0.003 eV/Å, and found its force constants by perturbation theory, at 500 eV and Γ. They were interpolated to 4×4×4 wavevectors, with the long-ranged forces of the Born charges. A mode's diffusivity sums its couplings to the others by the heat flux, and we gave that sum's delta function a Gaussian's standard deviation of 1.5 meV, which is four spacings of the lower half of the modes. The modes have Bose–Einstein statistics, and the structure is frozen at every temperature. Anharmonicity, the long free paths of sound waves, any electrons' heat and a film's interfaces are left out.", "known_error": "It usually reads low, and it failed its check on films. For about 55 bulk oxide glasses at room temperature, it gave a median 0.8 of the measured value, and 0.65 to 1.1 for eight in ten. About a quarter of those were measured as diffusivities, which we multiplied by our own heat capacities. For 19 oxide and nitride films the median was 0.8 too, but that range was 0.5 to 1.6, and it predicted the changes between one laboratory's films no better than assuming none. In–Zn and In–Ga–Zn oxides read 0.45 to 0.75, and no oxide of Hf or Zr could be checked. Other temperatures are nearly unchecked, and the cold values can be much lower still, as Si₃N₄'s was at 100 K.", "at_300_k_w_per_m_k": 0.747, "along_x_y_and_z_at_300_k_w_per_m_k": [0.726, 0.732, 0.783], "by_temperature_w_per_m_k": {"100 K": 0.361, "150 K": 0.505, "200 K": 0.61, "250 K": 0.688, "300 K": 0.747, "400 K": 0.829, "500 K": 0.88, "600 K": 0.914}}, "dielectric_response": {"method": "Perturbation theory in r²SCAN+rVV10 by our DFT code, on a shifted 2×2×2 mesh, with the ions' part from the harmonic modes at Γ. One soft mode can dominate that part in a cell.", "known_error": "These weren't themselves checked against measurements. In 356 oxide cells both constants were a median 2% above those of a method in VASP, whose static constant erred by about 25% against measured oxides. That one was 1.6 to 1.8 times too high for five of nine films with much La or Zr, and only 0.4 to 0.6 of the four highest measured constants, those of Nb₂O₅, SrTa₂O₆, LaLuO₃ and a bismuth borate.", "electronic_dielectric_constant": 2.59, "static_dielectric_constant": 6.51, "mean_born_charges_e": {"B": 2.14, "Ba": 2.59, "N": -2.0, "O": -1.73, "Si": 3.1, "Y": 3.69}}, "run_times": ["r²SCAN+rVV10 relaxation, perturbation theory with a field and Allen–Feldman sums in our DFT code (100 atoms): 480 s on 16 vCPUs (AMD EPYC)."]}